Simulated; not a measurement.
{"formula": "MnB2", "space_group": "P6/mmm", "property": "lattice thermal conductivity", "of": {"temperature_K": 600}, "method": {"name": "the phonons' Boltzmann equation with three-phonon, four-phonon and isotope scattering but none by electrons or spins, and wave-like tunnelling between branches, on forces from r²SCAN", "program": "The DFT code, phono3py 4.13 and FourPhonon 1.3, with our own scripts for the force constants", "known_error": "In our test on six metals, against the lattice's part in published calculations that have the electrons' scattering, three came within 15% and three were about 2 to 4 times too high, and four carbides and nitrides that we checked for their high values were 4 to 9 times too high."}, "notes": ["The conductivity is a mean over directions, for the perfect lattice as it is at 0 K, whether or not that survives to this temperature.", "The force constants were fitted to the forces in 78 randomly displaced supercells, without the long-range forces of Born charges, which need a gap.", "The forces are those of the antiferromagnetic state that was calculated, at 0 K. Heat that the spins carry is left out, and so is their scattering of phonons. That scattering would lower the lattice's part, above all where the spins are disordered.", "In r²SCAN the crystal has no gap, or one of under 0.1 eV. Heat that electrons carry, which is most of a good metal's, is left out, and so is their scattering of phonons. In our test, InAs, InSb and black phosphorus, whose calculated gaps are under 0.1 eV, came within 13% of their measured conductivities. Cu, TiC and θ-TaN came within 15% of the lattice's part in published calculations that have that scattering, but W was 4 times as high. Al was about 2 to 3.5 times as high as published even without it. TiN, HfN, TaC and NbC, which were checked for their high values, were 4 to 9 times as high as published lattice parts.", "The strongest bonds set the cubic forces' share, which says little of a loosely held atom.", "The carriers' medians are weighted by the heat that each mode carries, and that of the free path needn't be the product of the other two. These medians follow whichever modes still carry the heat, so more scattering can raise them.", "Branches are counted from the lowest at each wavevector.", "The phonons' mesh has 4,913 wavevectors, and a listed mode's share of the heat is that of all its equivalent wavevectors together. The modes nearest Γ also stand for the longer waves that the mesh misses, so their shares, and those of the lowest frequencies, depend on the mesh. The four-phonon rates are sampled at random, so the lifetime and share of a mode that is scattered mostly that way can be far off.", "Tunnelling between branches is in the conductivity, and is left out of the shares of the heat and of the medians. Tunnelling isn't calculated again for any figure in grains, with one isotope or without four-phonon scattering.", "The grains' walls are taken to scatter every phonon.", "The heat capacity and the diffusivity too are the vibrations' alone.", "The supercells' electrons are smeared by 0.2 eV, which weakens any anomaly that comes from the Fermi surface.", "Wavevectors q are in the reciprocal axes of the conventional cell.", "The remaining notes are on the crystal's structure and ground state.", "r²SCAN can give a metal moments that are too large, or that the real one lacks, and can choose the wrong order."], "structure": {"cell": {"a": 3.005, "c": 3.02}, "sites": [["Mn", "1a", 0, 0, 0], ["B", "2d", "1/3", "2/3", 0.5]], "relaxed_in": "r²SCAN", "starting_structure": "a measured one from the Crystallography Open Database"}, "values": {"conductivity_W_per_m_K": 31, "conductivity_by_axis_W_per_m_K": {"a": 36, "b": 36, "c": 21}, "isotopically_pure_conductivity_W_per_m_K": 34, "conductivity_in_100_nm_grains_W_per_m_K": 20, "lattice_thermal_diffusivity_mm2_per_s": 6.8, "isochoric_heat_capacity_MJ_per_m3_K": 4.6, "heat_carriers": {"median_free_path_nm": 48, "median_speed_km_per_s": 4.9, "median_lifetime_ps": 11, "percent_of_heat_capacity_that_carries_half_the_heat": 1.6}, "frequency_below_which_heat_is_carried_cm-1": {"50%": 143, "90%": 552}, "percent_of_heat_by_frequency_cm-1": {"0 to 100": 26, "100 to 200": 46, "200 to 300": 3, "300 to 400": 0, "400 to 500": 7, "500 to 600": 13, "over 600": 5}, "percent_of_heat_by_branch": {"1": 23, "2": 20, "3": 31, "4": 3, "5": 6, "6": 8, "7 to 9": 10}, "modes_that_carry_the_most_heat": [{"branch": 3, "at": "q = (1/17, 0, 0)", "equivalent_wavevectors": 6, "frequency_cm-1": 75, "speed_km_per_s": 9.4, "lifetime_ps": 50, "percent_of_heat": 5.7}, {"branch": 3, "at": "q = (0, 0, 1/17)", "equivalent_wavevectors": 2, "frequency_cm-1": 48, "speed_km_per_s": 7.2, "lifetime_ps": 200, "percent_of_heat": 4.1}, {"branch": 3, "at": "q = (1/17, 0, 1/17)", "equivalent_wavevectors": 12, "frequency_cm-1": 85, "speed_km_per_s": 8.5, "lifetime_ps": 16, "percent_of_heat": 2.5}, {"branch": 3, "at": "q = (1/17, 1/17, 1/17)", "equivalent_wavevectors": 12, "frequency_cm-1": 127, "speed_km_per_s": 7.4, "lifetime_ps": 23, "percent_of_heat": 2.3}, {"branch": 1, "at": "q = (1/17, 0, 1/17)", "equivalent_wavevectors": 12, "frequency_cm-1": 53, "speed_km_per_s": 5.2, "lifetime_ps": 35, "percent_of_heat": 2.0}, {"branch": 2, "at": "q = (1/17, 0, 2/17)", "equivalent_wavevectors": 12, "frequency_cm-1": 78, "speed_km_per_s": 4.8, "lifetime_ps": 40, "percent_of_heat": 1.6}, {"branch": 3, "at": "q = (1/17, 1/17, 0)", "equivalent_wavevectors": 6, "frequency_cm-1": 122, "speed_km_per_s": 7.7, "lifetime_ps": 27, "percent_of_heat": 1.5}, {"branch": 3, "at": "q = (1/17, 0, 2/17)", "equivalent_wavevectors": 12, "frequency_cm-1": 113, "speed_km_per_s": 7.1, "lifetime_ps": 16, "percent_of_heat": 1.5}], "heat_capacity_weighted_anharmonic_linewidth_percent_of_frequency": 1.2, "cubic_forces_at_classical_thermal_displacements_percent_of_harmonic": 21, "four_phonon_percent_of_heat_carrying_phonons_scattering": 18, "tunnelling_percent_of_conductivity": 1}, "ground_state": {"method": "r²SCAN", "program": "dft", "energy_above_hull_meV_per_atom": 3, "magnetic_order": "antiferromagnetic"}, "notes_on_the_results": {"notes": ["The conductivity would be 30% higher without four-phonon scattering, and 6% lower in the relaxation-time approximation.", "Our own correction for the longest sound waves, which phono3py's mesh samples poorly, gives 8% of the conductivity.", "A separate calculation of its harmonic spectrum, by frozen waves, found no imaginary mode at its own wavevectors."]}, "run_times": {"this_property": ["Drawing of randomly displaced supercells: 2 s on 4 vCPUs (AMD EPYC).", "r²SCAN single point, 82 runs (spin-polarised): from 8 s (18 atoms, 96 k-points) to 36 s (30 atoms, 175 k-points) on 16 vCPUs (AMD EPYC), summing to 19 min.", "phono3py and FourPhonon, phonon Boltzmann transport with three-phonon scattering and randomly sampled four-phonon processes, after a fit of force constants to given forces (3 atoms, 4,913 three-phonon q-points): 3.1 min on 16 vCPUs (Intel Xeon).", "Together these used 5.9 vCPU-hours."]}}